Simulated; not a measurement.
{"formula": "Sc4GeCSb", "space_group": "Cmcm", "property": "plasma frequency and Fermi velocity", "method": {"name": "r²SCAN", "program": "The DFT code and BoltzTraP2 26.3.1", "known_error": "In our tests on 28 metals, its plasma frequencies missed the measured ones by 13% in the median and were mostly too high, most of all in the magnets Fe and FeSn, at 1.7 and 2.6 times the measured."}, "notes": ["BoltzTraP2 interpolated the bands from 360 irreducible k-points. The sums over the Fermi surface are at 300 K, without spin–orbit coupling. The plasma frequency is Drude's, unscreened. All electrons are taken to have one mean free path λ, which isn't calculated. Correlations that make electrons heavier are left out."], "structure": {"cell": {"a": 6.213, "b": 14.466, "c": 6.222}, "sites": [["Sc", "4c", 0, 0.0873, 0.25], ["Sc", "4c", 0, 0.4038, 0.25], ["Sc", "8d", 0.25, 0.25, 0], ["Ge", "4c", 0, 0.8886, 0.25], ["C", "4c", 0, 0.2468, 0.25], ["Sb", "4c", 0, 0.604, 0.25]], "relaxed_in": "r²SCAN", "starting_structure": "a calculated one from the Alexandria database"}, "values": {"plasma_frequency_eV": 2.15, "rms_fermi_velocity_1e5_m_per_s": 2.25, "resistivity_times_mean_free_path_1e-16_ohm_m2": 26.1, "lowest_plasma_frequency_eV": 2.0, "highest_plasma_frequency_eV": 2.24, "resistivity_times_mean_free_path_along_best_axis_1e-16_ohm_m2": 24.3, "resistivity_times_mean_free_path_along_worst_axis_1e-16_ohm_m2": 29.3}, "ground_state": {"method": "r²SCAN", "program": "dft", "energy_above_hull_meV_per_atom": 9, "magnetic_order": "none"}, "notes_on_the_results": {"notes": ["The plasma frequency is 2.24 eV along c, 2.20 along b and 2.00 along a, with a root mean square of 2.15. On their own k-mesh, these sums have 0.70 states per eV and atom at the Fermi level.", "The resistivity times λ is 24.3 × 10⁻¹⁶ Ω m² along b, 25.2 along c and 29.3 along a, with a harmonic mean of 26.1."]}, "run_times": {"this_property": ["r²SCAN single point with band energies, 5 runs (14 atoms, 160 k-points): from 13 s (bands at 62 k-points) to 27 s (bands at 320 k-points) on 16 vCPUs (AMD EPYC), summing to 1.7 min.", "BoltzTraP2, band interpolation and Boltzmann transport, 3 runs (14 atoms, 9 bands): from 3 s (62 irreducible k-points) to 5 s (360 irreducible k-points) on 4 vCPUs, summing to 11 s.", "Together these used 28 vCPU-minutes."]}}